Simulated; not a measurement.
{"formula": "Ca3Pt3Si", "space_group": "C2/m", "property": "orbital make-up of the electronic states", "method": {"name": "r²SCAN, with Löwdin's projections of the states", "program": "our DFT code", "known_error": "In our tests on 61 crystals, our DFT code and VASP agreed within 0.05 eV on a centre and 1 point on a share nine times in ten, but another choice of orbitals often changes a share by 10 to 60% of itself, and typically moves a centre by 0.1 eV, or by 0.3 for an early metal's d and 0.7 for a metal's p."}, "notes": ["Our DFT code projects the states on free atoms' orbitals, made orthogonal by Löwdin's method, and our own script averages over energy, so counts and shares are approximate.", "A shell's centre is the mean energy of the middle 80% of its filled states, over all its element's atoms, and its marks are the means around their 10% and 90% points. Its count includes its share of the bonds, so a formally empty shell has one too.", "Energies are from the Fermi level, and states are counted down to −12 eV, or −17 for Si 3p. A shell may have gaps between its marks, so its centre is a mean and needn't be a level. Weight in a distant band can pull a mark far out, and the centre too.", "Densities of states are of both spins, and are converged to about 5%, except beside narrow peaks and in dips. Those at the Fermi level are averaged over about 0.1 eV, so beside a steep edge they take in its tail.", "The rest of the states lies in shells that aren't named, such as most elements' outer s, or in no orbital, as between the atoms. Most metals' empty p shells aren't projected on, so their neighbours' counts and shares take in part of that weight.", "The empty d shell of Ca is projected on for the shares, and not for the counts.", "The d shell of Ca is wide enough to take in part of the neighbours' states, so its weight at the Fermi level can be too high.", "These states are calculated without spin–orbit coupling, which would split Pt 5d."], "values": {"filled_shells": {"Pt 5d": {"electrons_per_atom": 9.3, "centre_eV": -3.31, "lower_mark_eV": -4.8, "upper_mark_eV": -1.8}, "Si 3p": {"electrons_per_atom": 3.0, "centre_eV": -3.98, "lower_mark_eV": -6.1, "upper_mark_eV": -0.5}}, "states_at_the_fermi_level_per_eV_per_atom": 0.38, "mean_states_per_eV_per_atom_in_ranges_from_the_fermi_level": {"−1.5 to 0 eV": 0.42, "−0.3 to 0 eV": 0.33, "0 to 0.3 eV": 0.4, "0 to 1.5 eV": 0.49}, "shares_at_the_fermi_level_percent": {"Ca 3d": 26, "Pt 5d": 22, "Si 3p": 20, "the rest": 32}, "states_at_the_fermi_level_per_eV_per_atom_of_its_element": {"Ca 3d": 0.23, "Pt 5d": 0.19, "Si 3p": 0.52}}, "structure": {"cell": {"a": 10.494, "b": 4.244, "c": 14.557, "beta": 110.91}, "sites": [["Ca", "4i", 0.0218, 0, 0.3812], ["Ca", "4i", 0.1021, 0, 0.9245], ["Ca", "4i", 0.2542, 0, 0.2263], ["Pt", "4i", 0.3503, 0, 0.4563], ["Pt", "4i", 0.3848, 0, 0.9202], ["Pt", "4i", 0.4328, 0, 0.7513], ["Si", "4i", 0.2606, 0, 0.5938]], "relaxed_in": "r²SCAN", "starting_structure": "a calculated one from the Alexandria database"}, "ground_state": {"method": "r²SCAN", "program": "our DFT code", "energy_above_hull_meV_per_atom": 54, "magnetic_order": "none"}, "notes_on_the_results": {"notes": ["Within 1.5 eV of the Fermi level the density of states, per eV and atom and averaged over about 0.1 eV, is highest (0.66) at −1.40 eV. Within 1.5 eV of the Fermi level it is lowest (0.32) at −0.20 eV."]}, "run_times": {"this_property": ["Our DFT code, r²SCAN single point with density of states, 2 runs (14 atoms, 9×9×9 k-mesh, 17×17×17 k-mesh for the density of states): 3.5 to 4.4 min each on 16 vCPUs (AMD EPYC).", "Of these, the runs added for the analysis of the shells (methods run: r²SCAN) used 70 vCPU-minutes.", "Of these, the runs added for the analysis of the Fermi level (methods run: r²SCAN) used 55 vCPU-minutes.", "A calculation may also rest on runs that weren't added for it."]}}